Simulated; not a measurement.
{"series": "Exchange of hydroxide, oxide or water for C₆H₆O₂, to give M(V) with 2 × catecholate, at a net charge of −1", "what_changes": "the element M", "about": "These values are gathered from the members' own records, and the series may have further members that aren't given here. A pair of members is compared in the methods that have both. The methods disagree on it if two put it in opposite orders, each by more than any stated margin, and it's otherwise too close to tell if one is within that margin. Signs are counted likewise. A percentage is null where the mean size is within the margin. Agreement between methods doesn't show that they're right.", "quantities": [{"quantity": "log₁₀ K of exchange, with 12 outer waters", "methods_and_checks": ["Single points in def2-TZVPD and SMD water, with any CCSD(T) in a local approximation (DLPNO) and near its basis limit, on B3LYP-D4's structures and vibrations of the lowest forms that a learned potential proposed, at 25 °C. Any CCSD(T) has ωB97M-V's outer waters. All methods share their arrangements, which scatter by about 6 kJ/mol a solute, so small differences between members may be chance. We found too few measured constants of this sort to check it. As a rough guide, this is the check of our binding constants. Against 553 binding constants that were measured, or follow from measured constants, ωB97M-V's values with 12 outer waters were 2.5 powers of ten off on average (50% of their mean size), with a mean error of +1.8."], "members": [{"member": "As", "note": "[As(C₆H₄O₂)(OH)₄]⁻ + C₆H₆O₂ ⇌ [As(C₆H₄O₂)₂(OH)₂]⁻ + 2 H₂O.", "ωB97M-V": 4.9, "PBE0-D3(BJ)": 6.3, "r²SCAN-D4": 5.0}, {"member": "Ta", "note": "[TaO(C₆H₄O₂)(OH)₂(H₂O)]⁻ + C₆H₆O₂ ⇌ [Ta(C₆H₄O₂)₂(OH)₂]⁻ + 2 H₂O.", "ωB97M-V": 5.8, "PBE0-D3(BJ)": 8.0, "r²SCAN-D4": 6.8}], "agreement": {"margin": 0.5, "all methods": {"on_each_member's_sign": {"agree": 2, "disagree": 0}, "on_each_pair's_order": {"agree": 1, "disagree": 0}}, "PBE0-D3(BJ) against ωB97M-V": {"on_each_member's_sign": {"agree": 2, "disagree": 0}, "on_each_pair's_order": {"agree": 1, "disagree": 0}, "mean_difference": 1.8, "mean_absolute_difference_as_percent_of_the_mean_size": 33.6, "mean_absolute_difference_in_changes_between_members_as_percent_of_their_mean_size": 88.9}, "r²SCAN-D4 against ωB97M-V": {"on_each_member's_sign": {"agree": 2, "disagree": 0}, "on_each_pair's_order": {"agree": 1, "disagree": 0}, "mean_difference": 0.55, "mean_absolute_difference_as_percent_of_the_mean_size": 10.3, "mean_absolute_difference_in_changes_between_members_as_percent_of_their_mean_size": 100.0}}}, {"quantity": "log₁₀ K of exchange, with no outer waters", "methods_and_checks": ["Single points in def2-TZVPD and SMD water, with any CCSD(T) in a local approximation (DLPNO) and near its basis limit, on B3LYP-D4's structures and vibrations of the lowest forms that a learned potential proposed, at 25 °C. Each species' form was chosen by ωB97M-V, allowing for outer waters, and so needn't be its lowest without them, or in another method. We found too few measured constants of this sort to check it. As a rough guide, this is the check of our binding constants. Against 553 binding constants that were measured, or follow from measured constants, ωB97M-V's values with no outer waters were 9.3 powers of ten off on average (185% of their mean size), with a mean error of +9.3."], "members": [{"member": "As", "note": "[As(C₆H₄O₂)(OH)₄]⁻ + C₆H₆O₂ ⇌ [As(C₆H₄O₂)₂(OH)₂]⁻ + 2 H₂O.", "ωB97M-V": 6.2, "PBE0-D3(BJ)": 6.3, "r²SCAN-D4": 6.3, "LC-ωPBE-D3(BJ)": 6.7}, {"member": "Ta", "note": "[TaO(C₆H₄O₂)(OH)₂(H₂O)]⁻ + C₆H₆O₂ ⇌ [Ta(C₆H₄O₂)₂(OH)₂]⁻ + 2 H₂O.", "ωB97M-V": 7.5, "PBE0-D3(BJ)": 8.2, "r²SCAN-D4": 8.3, "LC-ωPBE-D3(BJ)": 8.1}], "agreement": {"margin": 0.5, "all methods": {"on_each_member's_sign": {"agree": 2, "disagree": 0}, "on_each_pair's_order": {"agree": 1, "disagree": 0}}, "PBE0-D3(BJ) against ωB97M-V": {"on_each_member's_sign": {"agree": 2, "disagree": 0}, "on_each_pair's_order": {"agree": 1, "disagree": 0}, "mean_difference": 0.4, "mean_absolute_difference_as_percent_of_the_mean_size": 5.8, "mean_absolute_difference_in_changes_between_members_as_percent_of_their_mean_size": 46.2}, "r²SCAN-D4 against ωB97M-V": {"on_each_member's_sign": {"agree": 2, "disagree": 0}, "on_each_pair's_order": {"agree": 1, "disagree": 0}, "mean_difference": 0.45, "mean_absolute_difference_as_percent_of_the_mean_size": 6.6, "mean_absolute_difference_in_changes_between_members_as_percent_of_their_mean_size": 53.8}, "LC-ωPBE-D3(BJ) against ωB97M-V": {"on_each_member's_sign": {"agree": 2, "disagree": 0}, "on_each_pair's_order": {"agree": 1, "disagree": 0}, "mean_difference": 0.55, "mean_absolute_difference_as_percent_of_the_mean_size": 8.0, "mean_absolute_difference_in_changes_between_members_as_percent_of_their_mean_size": 7.7}}}, {"quantity": "the product's shortest bond from the centre to that ligand, in Å", "methods_and_checks": ["B3LYP-D4 in C-PCM water, with no outer waters. Each species' form was chosen by ωB97M-V, allowing for outer waters, and so needn't be its lowest without them, or in another method."], "members": [{"member": "As", "note": "In [As(C₆H₄O₂)₂(OH)₂]⁻.", "B3LYP-D4": 1.871}, {"member": "Ta", "note": "In [Ta(C₆H₄O₂)₂(OH)₂]⁻.", "B3LYP-D4": 2.04}]}]}